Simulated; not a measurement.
{"formula": "La4IrPt2", "space_group": "C2/m", "property": "Mössbauer parameters", "of": {"nucleus": "193Ir"}, "method": {"name": "r²SCAN", "program": "dft", "known_error": "These runs use's own PAW data, which differ from the ground state's."}, "notes": ["Spin–orbit coupling is left out, which can move the gradients at and beside Ir and Pt. In our tests it moved some heavy elements' by next to nothing, and Bi's in Bi₂Se₃ by over half."], "values": {"sites": {"Ir": {"isomer_shift_mm_per_s": 3.22, "quadrupole_splitting_mm_per_s": -2.0, "Vzz_1e21_V_per_m2": -11.9, "asymmetry": 0.77, "Vzz_axis": "towards a neighbouring Pt"}}}, "structure": {"cell": {"a": 15.011, "b": 4.367, "c": 7.19, "beta": 117.2}, "sites": [["La", "4i", 0.1344, 0, 0.7989], ["La", "4i", 0.3847, 0, 0.7188], ["Ir", "2a", 0, 0, 0], ["Pt", "4i", 0.2457, 0, 0.2524]], "relaxed_in": "r²SCAN", "starting_structure": "a calculated one from the Alexandria database"}, "ground_state": {"method": "r²SCAN", "program": "dft", "energy_above_hull_meV_per_atom": 56, "magnetic_order": "none"}, "notes_on_the_results": {"notes": ["The parameters are for atoms at rest. Velocities are for the γ ray of 73 keV. The splitting has the sign of eQVzz, for the ground level's tabulated quadrupole moment Q of +751 mb (Stone, IAEA, INDC(NDS)-0833, 2021).", "By Löwdin's projections in the DFT code, Ir's d orbitals hold 8.13 electrons, and dxy + dx²−y² − (dxz + dyz)/2 − dz² is +0.03, with z along the axis of Vzz. These counts move charge from anions to cations, so they compare only between sites with like neighbours, and to about 0.03 electron. A positive imbalance makes Vzz more positive, but uneven p orbitals, which aren't counted, often outweigh it.", "The isomer shift is against Ir metal, from the density at the nucleus by a straight line that is fitted to the measured shifts of 7 sites. So few sites make the known error itself unsure, and five of them are complex ions, which we calculated in salts of our own choice."]}, "run_times": {"this_property": ["r²SCAN single point with electric field gradients (7 atoms, 1,920 k-points): 47 s on 16 vCPUs (Intel Xeon).", "r²SCAN single point with electric field gradients on a coarser k-mesh as a check (7 atoms, 960 k-points): 3.4 min on 4 vCPUs (Intel Xeon).", "r²SCAN single point (7 atoms, 480 k-points): 18 s on 16 vCPUs (AMD EPYC).", "Together these used 31 vCPU-minutes."]}}